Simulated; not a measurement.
{"material": "amorphous Mg₃₆Al₃₃Si₃₁ oxide", "nominal_atomic_percent": {"Al": 13.33, "Mg": 14.55, "O": 59.6, "Si": 12.53}, "how_its_cells_were_made": "The learned potential PET-MAD-S 1.6 cooled 6 melts of about 103 atoms (starting temperature 3400 to 4000 K) at 76 to 88 K/ps, with its pressure corrected to DFT's, to 45% of their starting temperature, and then to 300 K in a few ps. VASP, in r²SCAN+rVV10 without spin, then relaxed each glass's atoms and volume at 0 K. Springs kept the hot anions from pairing. So fast a quench leaves more disorder than a real glass has, and the composition may really crystallise or unmix.", "cells": 6, "density": {"method": "The volume that VASP's r²SCAN+rVV10 gave after the learned potential's quench.", "known_error": "It was 4% from the measured density (root mean square) in 45 oxide glasses and dense films.", "g_per_cm3": 2.89}, "thermal_conductivity": {"method": "Calculated by the harmonic theory of Allen and Feldman, in r²SCAN+rVV10 without spin, by our plane-wave PAW DFT code. That relaxed each cell's atoms again at its volume, to 0.003 eV/Å, and found its force constants by perturbation theory, at 500 eV and Γ. They were interpolated to 4×4×4 wavevectors, with the long-ranged forces of the Born charges. A mode's diffusivity sums its couplings to the others by the heat flux, and we gave that sum's delta function a Gaussian's standard deviation of 1.4 meV, which is four spacings of the lower half of the modes. The modes have Bose–Einstein statistics, and the structure is frozen at every temperature. Anharmonicity, the long free paths of sound waves, any electrons' heat and a film's interfaces are left out.", "known_error": "It usually reads low, and it failed its check on films. For about 55 bulk oxide glasses at room temperature, it gave a median 0.8 of the measured value, and 0.65 to 1.1 for eight in ten. About a quarter of those were measured as diffusivities, which we multiplied by our own heat capacities. For 19 oxide and nitride films the median was 0.8 too, but that range was 0.5 to 1.6, and it predicted the changes between one laboratory's films no better than assuming none. In–Zn and In–Ga–Zn oxides read 0.45 to 0.75, and no oxide of Hf or Zr could be checked. Other temperatures are nearly unchecked, and the cold values can be much lower still, as Si₃N₄'s was at 100 K.", "numerical_tests": "In tests on three to fourteen oxide cells each, other k-points, a higher cutoff or HSE06 moved the value at 300 K by under 2%. Twice the atoms moved Al₂O₃'s by 2%, and SiO₂'s by −1 ± 8%. VASP's force constants, with our own sum, agreed within 3% in two cells.", "at_300_k_w_per_m_k": 1.22, "its_standard_error_over_the_cells": 0.03, "by_cell_at_300_k_w_per_m_k": {"1": 1.32, "2": 1.24, "3": 1.2, "4": 1.17, "5": 1.23, "6": 1.13}, "thermal_diffusivity_at_300_k_mm2_per_s": 0.523, "by_temperature_w_per_m_k": {"100 K": 0.534, "150 K": 0.801, "200 K": 0.989, "250 K": 1.12, "300 K": 1.22, "400 K": 1.33, "500 K": 1.4, "600 K": 1.45}}, "minimum_thermal_conductivity": {"method": "Cahill and Pohl's formula, for comparison, with the speeds of sound from Voigt's averages of VASP's r²SCAN+rVV10 elastic constants. For those a learned potential proposed how the ions follow a strain.", "known_error": "For about 75 oxides and nitrides, the value at 300 K was a median 1.0 times the measured one, and 0.7 to 1.6 for eight in ten. Such cells' Young's moduli average about a fifth under the measured ones, so the speeds are probably a tenth low.", "longitudinal_and_transverse_speeds_km_per_s": [7.09, 3.89], "at_300_k_w_per_m_k": 1.3, "at_high_temperature_w_per_m_k": 1.6}, "thermodynamics": {"method": "Our harmonic sums over the same r²SCAN+rVV10 modes of our DFT code, at constant volume.", "known_error": "They weren't checked against measurements. They leave out anharmonicity, expansion, the glass transition and the configurational entropy.", "heat_capacity_j_per_g_k": {"100 K": 0.261, "150 K": 0.438, "200 K": 0.587, "250 K": 0.707, "300 K": 0.803, "400 K": 0.938, "500 K": 1.02, "600 K": 1.08}, "vibrational_entropy_at_300_k_j_per_k_and_mole_of_atoms": 14.4, "zero_point_energy_mev_per_atom": 90.7}, "vibrations": {"method": "Our sums over the same harmonic r²SCAN+rVV10 modes and Allen–Feldman diffusivities of our DFT code, with the cells pooled. A participation ratio is 1 where all atoms share a mode's energy equally.", "known_error": "They weren't checked against measurements. In four cells of various glasses, VASP's wavenumbers agreed within about 5 cm⁻¹ (root mean square). So small a cell describes the lowest band poorly, and overstates a localised mode's participation ratio.", "columns": ["per cent of the modes", "their mean diffusivity in mm²/s", "per cent of the conductivity at 300 K", "their mean participation ratio at Γ", "per cent of the infrared intensity at Γ, by the Born charges of every cell"], "by_wavenumber_per_cm": {"0 to 100": [3.5, 1.072, 10.9, 0.39, 0.5], "100 to 200": [12.7, 0.711, 25.3, 0.47, 2.2], "200 to 300": [15.2, 0.62, 24.6, 0.48, 5.3], "300 to 400": [14.4, 0.516, 17.5, 0.48, 8.8], "400 to 500": [12.7, 0.414, 10.7, 0.47, 11.7], "500 to 600": [10.4, 0.324, 5.8, 0.4, 11.1], "600 to 700": [7.7, 0.221, 2.4, 0.28, 9.3], "700 to 800": [5.8, 0.169, 1.1, 0.19, 9.6], "800 to 900": [5.0, 0.122, 0.5, 0.1, 12.7], "900 to 1000": [6.4, 0.161, 0.7, 0.14, 15.7], "1000 to 1100": [4.7, 0.197, 0.5, 0.12, 9.5], "1100 to 1200": [1.5, 0.136, 0.1, 0.05, 3.4], "1200 to 1300": [0.2, 0.102, 0.0, 0.03, 0.4]}}, "dielectric_response": {"method": "Perturbation theory in r²SCAN+rVV10 by our DFT code, on a shifted 2×2×2 mesh, with the ions' part from the harmonic modes at Γ. One soft mode can dominate that part in a cell, so these are medians over every cell.", "known_error": "These weren't themselves checked against measurements. In 356 oxide cells both constants were a median 2% above those of a method in VASP, whose static constant erred by about 25% against measured oxides. That one was 1.6 to 1.8 times too high for five of nine films with much La or Zr, and only 0.4 to 0.6 of the four highest measured constants, those of Nb₂O₅, SrTa₂O₆, LaLuO₃ and a bismuth borate.", "electronic_dielectric_constant": 2.65, "static_dielectric_constant": 7.73, "mean_born_charges_e": {"Al": 2.68, "Mg": 2.05, "O": -1.75, "Si": 3.05}}, "run_times": ["r²SCAN+rVV10 relaxation, perturbation theory with a field and Allen–Feldman sums in our DFT code, 6 runs (99 to 104 atoms): 382 to 452 s each on 16 vCPUs (AMD EPYC)."]}